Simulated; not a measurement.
{"formula": "MgAuZn", "space_group": "P-62m", "property": "electric field gradients and quadrupole couplings", "method": {"name": "r²SCAN", "program": "dft", "known_error": "These runs use's own PAW data, which differ from the ground state's."}, "notes": ["The gradients are for atoms at rest. Vzz is the tensor's principal value of largest size. A coupling is the size of eQVzz/h, for the isotope's tabulated quadrupole moment Q (Stone, IAEA, INDC(NDS)-0833, 2021). A site's number counts its element's sites in the structure's order.", "Spin–orbit coupling is left out, which can move the gradients at and beside Au. In our tests it moved some heavy elements' by next to nothing, and Bi's in Bi₂Se₃ by over half."], "caution": "Some of these results are doubtful; see the notes after them.", "values": {"sites": {"Mg": {"Vzz_1e21_V_per_m2": 0.44, "asymmetry": 0.59, "isotope": "25Mg", "quadrupole_coupling_size_MHz": 2.12, "highest_NQR_line_MHz": 0.6}, "Au1": {"Vzz_1e21_V_per_m2": -4.22, "asymmetry": 0.0, "Vzz_axis": "along c", "isotope": "197Au", "quadrupole_coupling_size_MHz": 55.9, "highest_NQR_line_MHz": 27.9}, "Au2": {"Vzz_1e21_V_per_m2": 8.53, "asymmetry": 0.0, "Vzz_axis": "along c", "isotope": "197Au", "quadrupole_coupling_size_MHz": 113, "highest_NQR_line_MHz": 56.4}, "Zn": {"Vzz_1e21_V_per_m2": -2.39, "asymmetry": 0.33, "isotope": "67Zn", "quadrupole_coupling_size_MHz": 7.06, "highest_NQR_line_MHz": 2.07}}}, "structure": {"cell": {"a": 6.835, "c": 3.946}, "sites": [["Mg", "3f", 0.4155, 0, 0], ["Au", "1a", 0, 0, 0], ["Au", "2d", "1/3", "2/3", 0.5], ["Zn", "3g", 0.7497, 0, 0.5]], "relaxed_in": "r²SCAN", "starting_structure": "a calculated one from the Alexandria database"}, "ground_state": {"method": "r²SCAN", "program": "dft", "energy_above_hull_meV_per_atom": 9, "magnetic_order": "none"}, "notes_on_the_results": {"notes": ["At Au1, a coarser mesh of k-points changes the gradient by 7%.", "By Löwdin's projections in the DFT code, Au1's d orbitals hold 9.80 electrons, and dxy + dx²−y² − (dxz + dyz)/2 − dz² is +0.03, with z along the axis of Vzz; Au2's d orbitals hold 9.82 electrons, and dxy + dx²−y² − (dxz + dyz)/2 − dz² is −0.02, with z along the axis of Vzz. These counts move charge from anions to cations, so they compare only between sites with like neighbours, and to about 0.03 electron. A positive imbalance makes Vzz more positive, but uneven p orbitals, which aren't counted, often outweigh it.", "The gradient at Au1 and Au2 is less sure than the known error says. Those of linear gold(I) were 11 to 38% too small, and those of square-planar gold(III) up to 1.9 mm/s off, most of all where the measured one is near zero.", "At Mg and Zn, a coarser mesh of k-points may change the gradient by up to a quarter, or by 0.04 × 10²¹ V/m² where it is small.", "The remaining notes are on the crystal's structure and ground state.", "The crystal lies 9 meV per atom above another structure of this formula, one from Alexandria in space group Cmcm."]}, "run_times": {"this_property": ["r²SCAN single point with electric field gradients (9 atoms, 3,024 k-points): 2.0 min on 4 vCPUs (Intel Xeon).", "r²SCAN single point with electric field gradients on a coarser k-mesh as a check (9 atoms, 1,600 k-points): 21 s on 4 vCPUs (AMD EPYC).", "r²SCAN single point (9 atoms, 637 k-points): 26 s on 4 vCPUs (AMD EPYC).", "Together these used 11 vCPU-minutes."]}}